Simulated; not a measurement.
{"formula": "KGaAl2I8", "space_group": "P-3", "property": "Bader charges", "method": {"name": "r²SCAN+rVV10, with Bader's analysis of the density", "program": "our DFT code", "known_error": "In our tests on over 100 crystals, our DFT code's and VASP's mean charges of an element differed by 0.01 e in the median, and by about 0.3 e at most, in perchlorates, where our DFT code's match a calculation with all the electrons."}, "notes": ["A Bader charge is not an oxidation state: in a salt it's usually smaller, and in an alloy it also counts how the atoms share the space.", "Our own script averages the atoms' charges, and gives any maximum of the density on a bond between two like atoms of a non-metal or metalloid to those atoms.", "The values leave out spin–orbit coupling.", "The remaining notes are on the crystal's structure and ground state.", "The gap of a halide in r²SCAN+rVV10 is typically 25 to 35% too narrow, by our tests."], "structure": {"cell": {"a": 7.322, "c": 10.727}, "sites": [["K", "1a", 0, 0, 0], ["Ga", "1b", 0, 0, 0.5], ["Al", "2d", "1/3", "2/3", 0.239], ["I", "2d", "1/3", "2/3", 0.0026], ["I", "6g", -0.0038, 0.3423, 0.3133]], "relaxed_in": "r²SCAN+rVV10", "starting_structure": "a calculated one from the Alexandria database"}, "values": {"mean_charges_e": {"K": 0.91, "Ga": 0.58, "Al": 2.19, "I": -0.73}, "mean_basin_volumes_Å3": {"K": 28.9, "Ga": 24.1, "Al": 6.8, "I": 53.6}}, "ground_state": {"method": "r²SCAN+rVV10", "program": "our DFT code", "energy_above_hull_meV_per_atom": 30, "magnetic_order": "none"}, "run_times": {"this_property": ["Our DFT code, r²SCAN+rVV10 single point with Bader charges (12 atoms, 81 k-points): 49 s on 4 vCPUs (Intel Xeon)."]}}